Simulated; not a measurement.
{"material": "Hf0.5Zr0.5O2 with S on 6.25% of the anion sites, stress-free", "series": ["Hf0.5Zr0.5O2 with n S on anion sites, in a cell of 32 formula units, stress-free: the number n changes", "Fluorite oxides with 4 S on anion sites, in a cell of 32 formula units, stress-free: the host changes"], "method": "Plane-wave PAW DFT in our DFT code, with static nuclei, in a neutral periodic cell of 32 formula units, Hf16Zr16O60S4. Structures were searched with the learned potential PET-MAD, which also proposed the steps, and relaxed on r²SCAN+rVV10's forces at the k-point (¼, ¼, ¼). Values in r²SCAN, PBEsol and LDA are each relaxed again in that functional, on its own lattice, and HSE06's are single points on the r²SCAN+rVV10 structures. Energies, gaps and charges are taken on four k-points that include Γ, after a search for lower electronic states, which also tries spin in the main method, and in the others if the gap is narrow. A gap is between the last filled and the first empty level there, a defect's included. The smooth cutoff is centred at 570 eV, or 510 eV in HSE06. The cell's edges are free and its angles held. The polar phase's long axis is a, its polar and spacer layers alternate along b, and its polar axis is c. Space groups are those of the pure oxides. The starting state was tested for a plateau by relaxing its atoms further, towards 0.001 eV/Å, and then its cell if they moved, and any fall of over 0.5 meV per formula unit was kept. The reversed states and any minimum on a route weren't tested so. The cations are in one fixed quasi-random arrangement. Coordinations are Hoppe's effective ones, with their weighted bond lengths. The dopants' and vacancies' sites aren't searched again in the reversed state, so it can differ in energy. Uniform reversal is a climbing elastic band on which the rows of anions along c are held in step, as is the ions' net shift along a and b. The atoms are otherwise free. A barrier is its top over the starting state. That top wasn't tested for a second unstable direction, so a lower way may lie beside it. The polarisation is half the charge that a reversal moves along c, by Berry phases. Those phases, and the images' and the reversed state's energies, are at (¼, ¼, ¼). The steepest slope is the field along c at which the band's own path would run downhill throughout. Nothing is relaxed in a field, so it only estimates the intrinsic coercive field. Real films switch by nuclei and moving walls, at lower fields. The free path holds no atoms, and its barrier depends on the cell's size. It was searched with PET-MAD, on which its way between the saddles rests. The other methods have only the saddle that is highest in the main one.", "known_errors": ["The checks against measurements give mean differences, for r²SCAN+rVV10 unless another method is named. Our marks were set beforehand. A value's is in brackets, and changes between compositions or stresses have to be within 50% of their size, with 80% going the right way.", "The polarisation by the tetragonal route, against spontaneous ones inferred from Y-doped HfO2 films: 12% off on 3 values (mark 20%). This met our marks.", "That polarisation, against √3 times the remanent one of (111) HfO2 films with Ce, Y or Zr: 2.1 times as large on 5 values (mark 20%); the changes are 46% off; 2 of 2 go the right way. This missed our marks. A remanent value counts only the part of a film that is polar and switches.", "The steepest slope of a uniform reversal's energy against its polarisation, on the route where it's least, against the coercive fields along c of (111) HfO2 films with Ce, Y or Zr: 7.7 times as large on 5 values (mark 50%). This missed our marks. Films switch by nuclei and moving walls.", "Barriers have no measured values. Other dopants weren't checked, nor the effects of vacancies or strain.", "VASP's r²SCAN+rVV10 differs by 4% on 22 barriers (of 74 meV per formula unit on average).", "In undoped crystals, on 24 barriers (of 106 meV per formula unit on average), the differences from the RPA are 5% for r²SCAN+rVV10, 7% for r²SCAN, 5% for PBEsol, 9% for LDA and 12% for HSE06.", "The free path is searched twice, the second time harder, and the lower sound one is kept. ", "Our DFT code warns that the Berry phases' mesh is coarse, but 2×2×4 k-points changed 15 polarisations by 0.3% at most.", "Another quasi-random arrangement of the dopants changed 48 uniform barriers by 11% on average, and 37 meV per formula unit at most."], "doubts": ["Some of these results are doubtful; see the notes after them."], "starting_state": {"r²SCAN+rVV10": {"a_b_c_A": [5.326, 5.085, 5.106], "volume_per_cation_site_A3": 34.57, "by_element": {"Hf": {"coordination": 6.5, "bond_A": 2.145, "bader_charge_e": 2.7}, "Zr": {"coordination": 6.4, "bond_A": 2.156, "bader_charge_e": 2.65}, "O": {"coordination": 3.4, "bond_A": 2.143, "bader_charge_e": -1.35}, "S": {"coordination": 3.9, "bond_A": 2.553, "bader_charge_e": -1.15}}, "mean_anion_shifts_from_fluorite_A": {"tetragonal_along_a": 0.366, "polar_along_c": 0.359, "antipolar_along_c": 0.362}}, "gap_eV": {"r²SCAN+rVV10": 2.97, "HSE06": 3.79}}, "uniform_reversal": {"by the tetragonal structure": {"motion": "The threefold oxygens go back through their fluorite sites, and the same layers end polar.", "barrier_meV_per_formula_unit": null, "polarisation_uC_per_cm2": {"r²SCAN+rVV10": 65.8, "r²SCAN": 63.5, "PBEsol": 65.7, "LDA": 67.8}, "reversed_state's_energy_meV_per_formula_unit": {"r²SCAN+rVV10": 0.1, "r²SCAN": 0.2, "PBEsol": 0.3, "LDA": -0.1}, "no_field": "The r²SCAN+rVV10 band left this route.", "r²SCAN+rVV10": {"tetragonal_minimum": "none, so the band may pass by other structures", "anions'_mean_travel_against_the_cations_A": 0.725, "effective_charge_of_an_anion_over_that_travel_e": -1.96, "images": {"charge_switched_uC_per_cm2": [0.0, 8.1, 16.2, 23.6, 30.3, 35.9, 39.5, 42.4, 44.8, 48.5, 51.9, 54.2, 54.6, 52.1, 48.3, 41.1, 34.1, 39.4, 53.0, 66.2, 79.6, 85.1, 92.4, 101.8, 112.1, 122.2, 131.5], "energy_meV_per_formula_unit": [0.0, 7.2, 25.4, 52.4, 77.8, 95.1, 105.0, 114.2, 123.7, 127.2, 132.2, 140.9, 146.4, 145.0, 139.7, 132.1, 122.6, 122.9, 121.7, 133.7, 144.3, 142.6, 131.6, 99.1, 49.7, 11.1, 0.1], "largest_force_left_eV_per_A": 0.07}}, "top": {"r²SCAN+rVV10": {"a_b_c_A": [5.405, 5.148, 5.166], "volume_per_cation_site_A3": 35.93, "by_element": {"Hf": {"coordination": 5.6, "bond_A": 2.112, "bader_charge_e": 2.69}, "Zr": {"coordination": 6.0, "bond_A": 2.144, "bader_charge_e": 2.66}, "O": {"coordination": 3.0, "bond_A": 2.124, "bader_charge_e": -1.35}, "S": {"coordination": 3.8, "bond_A": 2.493, "bader_charge_e": -1.14}}, "mean_anion_shifts_from_fluorite_A": {"tetragonal_along_a": 0.374, "polar_along_c": 0.054, "antipolar_along_c": -0.132}}, "gap_eV": {"r²SCAN+rVV10": 3.26, "HSE06": 4.12}}}, "with the layers changing roles": {"motion": "The spacer layers turn polar as the polar ones turn into spacers. Halfway is the Pbcn structure, or the tetragonal one where the antipolar shift vanishes.", "barrier_meV_per_formula_unit": {"r²SCAN+rVV10": 139.7, "r²SCAN": 101.1, "PBEsol": 138.8, "HSE06": 86.3}, "HSE06_along_the_band": {"about": "The r²SCAN+rVV10 top is image 5, where the start is 0. HSE06 was run on each inner image whose r²SCAN+rVV10 energy over the start is positive and exceeds 80% of HSE06's at that top, and its highest counts as its top. Its own path wasn't relaxed.", "energy_by_image_meV_per_formula_unit": {"2": 45.7, "3": 75.9, "4": 86.3, "5": 81.1, "6": 68.6, "7": 56.6, "8": 69.5, "9": 60.3, "10": 72.1, "11": 82.8, "12": 81.1, "13": 75.2, "the band's end": 73.7}}, "polarisation_uC_per_cm2": {"r²SCAN+rVV10": 60.1, "r²SCAN": 57.6, "PBEsol": 60.6, "LDA": 62.9}, "steepest_slope_as_a_field_there_and_back_MV_per_cm": {"r²SCAN+rVV10": [20.6, 8.1], "r²SCAN": [17.0, 7.8], "PBEsol": [20.5, 8.1]}, "reversed_state's_energy_meV_per_formula_unit": {"r²SCAN+rVV10": 85.9, "r²SCAN": 76.7, "PBEsol": 79.6, "LDA": 87.9}, "no_field": "In LDA the band takes another way, or is too irregular for one.", "antipolar_shift_near_halfway_A": {"r²SCAN+rVV10": 0.38, "r²SCAN": 0.39, "PBEsol": 0.38, "LDA": 0.14}, "r²SCAN+rVV10": {"anions'_mean_travel_against_the_cations_A": 0.661, "effective_charge_of_an_anion_over_that_travel_e": -1.96, "images": {"charge_switched_uC_per_cm2": [0.0, 11.1, 22.9, 33.8, 43.1, 50.2, 58.2, 64.6, 68.8, 75.5, 81.0, 94.8, 103.2, 111.7, 120.2], "energy_meV_per_formula_unit": [0.0, 18.7, 67.1, 111.0, 134.2, 139.6, 133.2, 124.1, 132.6, 125.5, 125.1, 121.8, 110.6, 95.6, 85.9], "largest_force_left_eV_per_A": 0.08}}, "top": {"r²SCAN+rVV10": {"a_b_c_A": [5.667, 5.06, 5.242], "volume_per_cation_site_A3": 37.58, "by_element": {"Hf": {"coordination": 5.5, "bond_A": 2.091, "bader_charge_e": 2.7}, "Zr": {"coordination": 5.4, "bond_A": 2.106, "bader_charge_e": 2.66}, "O": {"coordination": 2.8, "bond_A": 2.095, "bader_charge_e": -1.35}, "S": {"coordination": 3.2, "bond_A": 2.473, "bader_charge_e": -1.16}}, "mean_anion_shifts_from_fluorite_A": {"tetragonal_along_a": 0.533, "polar_along_c": 0.092, "antipolar_along_c": 0.367}}, "gap_eV": {"r²SCAN+rVV10": 3.06, "HSE06": 3.87}}}, "across the cation planes": {"motion": "The threefold oxygens go on through a plane of cations, by the Pbcm structure. That moves charge the opposite way to the other two routes.", "barrier_meV_per_formula_unit": {"r²SCAN+rVV10": 67.3, "r²SCAN": 73.2, "PBEsol": 70.5, "LDA": 69.8, "HSE06": 83.1}, "polarisation_uC_per_cm2": {"r²SCAN+rVV10": 53.3, "r²SCAN": 54.8, "PBEsol": 53.6, "LDA": 53.4}, "steepest_slope_as_a_field_there_and_back_MV_per_cm": {"r²SCAN+rVV10": [8.5, 8.5], "r²SCAN": [9.0, 9.1], "PBEsol": [9.1, 9.2], "LDA": [9.3, 9.3]}, "reversed_state's_energy_meV_per_formula_unit": {"r²SCAN+rVV10": 2.1, "r²SCAN": 2.0, "PBEsol": 1.5, "LDA": 2.0}, "r²SCAN+rVV10": {"anions'_mean_travel_against_the_cations_A": 0.559, "effective_charge_of_an_anion_over_that_travel_e": -2.06, "images": {"charge_switched_uC_per_cm2": [0.0, 7.1, 15.3, 26.0, 39.3, 54.1, 68.1, 80.9, 90.8, 99.2, 106.5], "energy_meV_per_formula_unit": [0.0, 5.1, 18.5, 37.8, 57.7, 67.2, 58.3, 39.3, 21.3, 7.4, 2.1], "largest_force_left_eV_per_A": 0.03}}, "top": {"r²SCAN+rVV10": {"a_b_c_A": [5.36, 5.062, 5.048], "volume_per_cation_site_A3": 34.24, "by_element": {"Hf": {"coordination": 6.1, "bond_A": 2.131, "bader_charge_e": 2.69}, "Zr": {"coordination": 6.0, "bond_A": 2.142, "bader_charge_e": 2.64}, "O": {"coordination": 3.2, "bond_A": 2.125, "bader_charge_e": -1.34}, "S": {"coordination": 4.3, "bond_A": 2.608, "bader_charge_e": -1.18}}, "mean_anion_shifts_from_fluorite_A": {"tetragonal_along_a": 0.369, "polar_along_c": 0.635, "antipolar_along_c": 0.636}}, "gap_eV": {"r²SCAN+rVV10": 3.13, "HSE06": 3.95}}}}, "easiest_uniform_route": {"r²SCAN+rVV10": "across the cation planes", "r²SCAN": "across the cation planes", "PBEsol": "across the cation planes", "HSE06": "across the cation planes"}, "lowest_free_path_found": {"search": "PET-MAD relaxed 14 paths, towards 3 reversed states. The one that was kept, by its r²SCAN+rVV10 top, began as the route across the cation planes, taken by single rows of oxygen. It has 5 high summits in PET-MAD, of which r²SCAN+rVV10 refined 2.", "barrier_meV_per_formula_unit": {"r²SCAN+rVV10": 19.5, "r²SCAN": 20.7, "PBEsol": 19.1, "LDA": 19.7, "HSE06": 22.6}, "PET-MAD": {"deepest_well_on_the_way_under_both_polar_states_meV_per_formula_unit": 26}, "r²SCAN+rVV10": {"barrier_eV_per_cell": 0.62, "barrier_over_the_lowest_uniform_one": 0.29, "rows_of_oxygen_at_the_top": {"under a fifth of the way": 6, "on their way": 2, "over four fifths of the way": 0}}, "top": {"r²SCAN+rVV10": {"a_b_c_A": [5.328, 5.072, 5.108], "volume_per_cation_site_A3": 34.51, "by_element": {"Hf": {"coordination": 6.4, "bond_A": 2.141, "bader_charge_e": 2.69}, "Zr": {"coordination": 6.4, "bond_A": 2.155, "bader_charge_e": 2.65}, "O": {"coordination": 3.3, "bond_A": 2.139, "bader_charge_e": -1.35}, "S": {"coordination": 4.1, "bond_A": 2.578, "bader_charge_e": -1.16}}, "mean_anion_shifts_from_fluorite_A": {"tetragonal_along_a": 0.367, "polar_along_c": 0.449, "antipolar_along_c": 0.454}}, "gap_eV": {"r²SCAN+rVV10": 3.01, "HSE06": 3.84}}}, "changes": {"from": "Hf0.5Zr0.5O2, stress-free", "the barrier to uniform reversal with the layers changing roles, in meV per formula unit": {"HSE06": 32.0, "methods_agree_on_the_sign": "yes among these, but there is no value in LDA"}, "the barrier to uniform reversal across the cation planes, in meV per formula unit": {"r²SCAN+rVV10": -80.9, "r²SCAN": -88.6, "PBEsol": -81.9, "LDA": -78.5, "HSE06": -98.4, "methods_agree_on_the_sign": "yes"}, "the barrier on the lowest free path found, in meV per formula unit": {"r²SCAN+rVV10": -37.3, "r²SCAN": -40.7, "PBEsol": -37.2, "LDA": -36.2, "methods_agree_on_the_sign": "yes"}, "the polarisation that reverses by the tetragonal structure, in μC/cm²": {"r²SCAN+rVV10": 12.0, "r²SCAN": 11.5, "PBEsol": 11.2, "LDA": 11.1, "methods_agree_on_the_sign": "yes"}, "the polarisation that reverses across the cation planes, in μC/cm²": {"r²SCAN+rVV10": -14.0, "r²SCAN": -13.7, "PBEsol": -13.4, "LDA": -13.3, "methods_agree_on_the_sign": "yes"}}, "r²SCAN+rVV10_structure_at_the_top_across_the_cation_planes": {"cell_A": [[10.72, 0.0, 0.0], [0.0, 10.123, 0.0], [0.0, 0.0, 10.095]], "fractional_positions": {"Hf": "0.0137 0.0114 0.9661; 0.0151 0.0105 0.4961; 0.9793 0.2452 0.7310; 0.0149 0.5098 0.4954; 0.0107 0.7231 0.2322; 0.2643 0.2368 0.4921; 0.2639 0.7363 0.4913; 0.4748 0.2031 0.2314; 0.4769 0.2464 0.7317; 0.5149 0.5083 0.9652; 0.5144 0.5082 0.4974; 0.4747 0.7036 0.2313; 0.7276 0.0080 0.7316; 0.7638 0.2454 0.9620; 0.7642 0.2457 0.5011; 0.7651 0.7459 0.9623", "Zr": "0.0117 0.2251 0.2317; 0.0141 0.5089 0.9683; 0.9795 0.7460 0.7316; 0.2365 0.9990 0.2325; 0.2315 0.0073 0.7315; 0.2648 0.2377 0.9714; 0.2371 0.4988 0.2305; 0.2323 0.5079 0.7308; 0.2637 0.7382 0.9706; 0.5150 0.0077 0.9651; 0.5141 0.0080 0.4984; 0.4776 0.7461 0.7316; 0.7464 0.0643 0.2318; 0.7454 0.5637 0.2316; 0.7275 0.5067 0.7315; 0.7649 0.7469 0.5007", "O": "0.1310 0.1364 0.1020; 0.1324 0.1387 0.3619; 0.1215 0.1502 0.6084; 0.1207 0.1499 0.8538; 0.0645 0.4139 0.2314; 0.1881 0.4169 0.4867; 0.0529 0.4294 0.7320; 0.1896 0.4183 0.9804; 0.1315 0.6409 0.1029; 0.1323 0.6399 0.3611; 0.1226 0.6483 0.6077; 0.1221 0.6475 0.8541; 0.0668 0.9099 0.2354; 0.1891 0.9177 0.4912; 0.0511 0.9322 0.7313; 0.1882 0.9188 0.9722; 0.3696 0.0968 0.0986; 0.3692 0.0985 0.3651; 0.3696 0.0997 0.6102; 0.3707 0.0985 0.8523; 0.3089 0.3155 0.2314; 0.4365 0.3273 0.5123; 0.2942 0.3202 0.7333; 0.4385 0.3263 0.9524; 0.3706 0.5968 0.0982; 0.3699 0.5973 0.3650; 0.3699 0.5983 0.6089; 0.3707 0.5969 0.8534; 0.3104 0.8163 0.2327; 0.4368 0.8265 0.5105; 0.2935 0.8191 0.7330; 0.4382 0.8258 0.9537; 0.6243 0.1581 0.0958; 0.6242 0.1584 0.3675; 0.6198 0.1543 0.6119; 0.6202 0.1539 0.8514; 0.6888 0.4251 0.5175; 0.5439 0.4326 0.7327; 0.6897 0.4254 0.9466; 0.6238 0.6576 0.0956; 0.6228 0.6566 0.3671; 0.6188 0.6523 0.6106; 0.6199 0.6531 0.8528; 0.6908 0.9274 0.5201; 0.5447 0.9331 0.7317; 0.6908 0.9263 0.9445; 0.8881 0.1044 0.0985; 0.8889 0.1045 0.3646; 0.8710 0.0994 0.6105; 0.8705 0.0994 0.8521; 0.9406 0.3290 0.5148; 0.7979 0.3179 0.7325; 0.9415 0.3271 0.9497; 0.8876 0.6065 0.0991; 0.8901 0.6034 0.3629; 0.8719 0.5992 0.6098; 0.8703 0.6004 0.8528; 0.9420 0.8291 0.5139; 0.7974 0.8191 0.7326; 0.9413 0.8296 0.9506", "S": "0.5465 0.4331 0.2317; 0.5474 0.9339 0.2327; 0.8023 0.3281 0.2321; 0.8030 0.8283 0.2326"}}, "notes_on_the_results": {"doubts": ["In r²SCAN+rVV10 the band by the tetragonal structure doubles back, so its top (146.2 meV per formula unit) isn't counted as this route's barrier, and nor are the other methods'.", "In LDA the band with the layers changing roles settled on another way than in r²SCAN+rVV10, so its top (157.1 meV per formula unit) isn't counted as this route's barrier.", "In PET-MAD the free path passes through a structure 26 meV per formula unit below both polar states. The barrier that is given counts from the start, and the climb out of that structure is larger."]}, "run_times": ["tighter r²SCAN+rVV10 relaxations of the phases in our DFT code, 5 runs (96 atoms): 64 to 195 s each on 8 vCPUs (AMD EPYC, Intel Xeon).", "one route's r²SCAN+rVV10 relaxations and elastic bands in our DFT code, with starts and steps from PET-MAD, 4 runs (96 atoms): 751 to 12,057 s each on 8 vCPUs (AMD EPYC, Intel Xeon).", "a search for paths with PET-MAD, and its r²SCAN+rVV10 saddles in our DFT code, 2 runs (96 atoms): 788 to 2,083 s each on 16 vCPUs (Intel Xeon).", "r²SCAN+rVV10 single points in our DFT code, with a search for lower electronic states and Bader charges (96 atoms): 2,059 s on 8 vCPUs (AMD EPYC 9755).", "the phases, bands and saddle relaxed again in r²SCAN, in our DFT code, with steps from PET-MAD (96 atoms): 3,791 s on 8 vCPUs (AMD EPYC 9755).", "tighter r²SCAN relaxations of the phases in our DFT code (96 atoms): 390 s on 8 vCPUs (AMD EPYC 9755).", "r²SCAN single points in our DFT code, with a search for lower electronic states (96 atoms): 1,113 s on 8 vCPUs (AMD EPYC 9755).", "the phases, bands and saddle relaxed again in PBEsol, in our DFT code, with steps from PET-MAD (96 atoms): 3,029 s on 8 vCPUs (AMD EPYC 9755).", "tighter PBEsol relaxations of the phases in our DFT code (96 atoms): 233 s on 8 vCPUs (AMD EPYC 9755).", "PBEsol single points in our DFT code, with a search for lower electronic states (96 atoms): 194 s on 8 vCPUs (AMD EPYC 9755).", "the phases, bands and saddle relaxed again in LDA, in our DFT code, with steps from PET-MAD (96 atoms): 5,732 s on 8 vCPUs (AMD EPYC 9755).", "tighter LDA relaxations of the phases in our DFT code (96 atoms): 174 s on 8 vCPUs (AMD EPYC 9755).", "LDA single points in our DFT code, with a search for lower electronic states (96 atoms): 224 s on 8 vCPUs (AMD EPYC 9755).", "HSE06 single points in our DFT code, with a search for lower electronic states, 3 runs (96 atoms): 14 to 111 s each on one H100.", "r²SCAN+rVV10 single points in our DFT code, with a search for lower electronic states and Berry phases (96 atoms): 3,403 s on 8 vCPUs (AMD EPYC 9755).", "r²SCAN single points in our DFT code, with a search for lower electronic states and Berry phases (96 atoms): 3,110 s on 8 vCPUs (AMD EPYC 9755).", "PBEsol single points in our DFT code, with a search for lower electronic states and Berry phases (96 atoms): 1,080 s on 8 vCPUs (AMD EPYC 9755).", "LDA single points in our DFT code, with a search for lower electronic states and Berry phases (96 atoms): 955 s on 8 vCPUs (AMD EPYC 9755)."]}